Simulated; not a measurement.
{"formula": "BaVS3", "space_group": "Cmc2_1", "property": "band gap and magnetic moments under pressure", "method": {"name": "r²SCAN, from cells of slightly less and more volume with the shape and atoms relaxed, at 0 K", "program": "dft", "known_error": "In our tests of r²SCAN on nine mostly stiff crystals without moments, the gap's dE/d ln V was on average 1.0 eV from the measured one and its dE/dP 7 meV per GPa, though a soft crystal's error per GPa can be many times that, and those tests say nothing of a magnet's slopes."}, "notes": ["The remaining notes are on the crystal's structure and ground state.", "r²SCAN can choose the wrong magnetic order, or give one to a crystal that really has none."], "caution": "Some of these results are doubtful; see the notes after them.", "values": {"gap_slope_with_pressure_meV_per_GPa": null, "gap_slope_with_log_volume_eV": null, "least_direct_gap_slope_with_log_volume_eV": null, "log_moment_slope_with_log_volume": 0.26, "hydrostatic_bulk_modulus_GPa": 29.2}, "structure": {"cell": {"a": 6.791, "b": 11.896, "c": 5.778}, "sites": [["Ba", "4a", 0, 0.1653, 0], ["V", "4a", 0, 0.4595, 0.3005], ["S", "4a", 0, 0.3039, 0.4879], ["S", "8b", 0.2332, 0.4354, 1.0026]], "relaxed_in": "r²SCAN", "starting_structure": "a measured one from the Crystallography Open Database"}, "ground_state": {"method": "r²SCAN", "program": "dft", "energy_above_hull_meV_per_atom": 15, "band_gap_eV": 0.7, "magnetic_order": "antiferromagnetic", "kind_of_order_is_decided_in_this_method": false}, "notes_on_the_results": {"notes": ["With 2% less and more volume (steps of 0.02 in ln V), and the shape and atoms relaxed, in the same magnetic order, the pressure changes by +0.60 and −0.57 GPa, which is a bulk modulus of 29.2 GPa. Each 1% of volume changes a by 0.18%, b by 0.52% and c by 0.30%.", "The r²SCAN gap changes by −59 meV when squeezed and by +47 meV when stretched. Those make no single slope. The squeezed side alone gives a dE/d ln V of 2.94 eV and the stretched side 2.36, and neither counts as a result.", "The least direct gap changes by −57 meV when squeezed and by +47 meV when stretched. Those make no single slope. The squeezed side alone gives a dE/d ln V of 2.83 eV and the stretched side 2.34, and neither counts as a result.", "The integral of the spin density's size, which is 0.27 μB per atom, changes by −0.46% when squeezed and by +0.58% when stretched, so d ln m/d ln V is 0.26.", "In this method a strain lowers the structure's energy, so it is mechanically unstable, and these results are for it with its symmetry kept.", "The remaining notes are on the crystal's structure and ground state.", "Its volume ends 7% larger than in the measured structure from which it began, which is beyond the usual error.", "The magnetic order is undecided, since the lowest states are too close to rank with confidence.", "The gap depends on the order: in r²SCAN and on the same k-points, another state, with a net moment of 1.0 μB per formula unit, has a gap that is 0.05 eV narrower.", "Without a U, the gap in r²SCAN of a compound with moments on an open d shell can be several times too narrow."]}, "run_times": {"this_property": ["r²SCAN relaxation in a fixed cell, 9 runs (20 atoms, 100 k-points, spin-polarised): from 37 s (4 steps) to 83 s (6 steps) on 16 vCPUs (AMD EPYC), summing to 9.2 min.", "r²SCAN single point with band energies, 3 runs (20 atoms, 100 k-points, bands at 32 k-points, spin-polarised): 31 to 39 s each on 16 vCPUs, summing to 1.8 min.", "Together these used 2.9 vCPU-hours."]}}